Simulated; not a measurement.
{"formula": "Mg2HgZnS4", "space_group": "I-42m", "property": "point defect", "of": {"defect": "Zn on Mg's site"}, "method": {"name": "HSE06 supercell at one k-point, with the atoms held where r²SCAN left them after a search in PBEsol, and corrected for its size", "program": "VASP 6.6.1, with our DFT code for the band gap and the permittivities, and pydefect 0.10.1 for the correction"}, "notes": ["Charges from +2 to −2 were calculated, in a supercell of 48 atoms whose images lie 10.6 Å apart. There, at one mean-value k-point, away from Γ, VASP relaxed 14 defect structures with PBEsol, and then, with r²SCAN, the best at each charge that the defect held. A relaxation stops, often at its first step in the second functional, once it is predicted to gain under 4 meV more in the first or 8 meV in the second, and that gain is counted. One that runs out of steps may have up to 50 meV left. The size correction (after Kumagai and Oba) uses a static permittivity of 9.2 to 9.3 by axis.", "VASP then ran HSE06 on three of the defect's structures and on the perfect cell, with the atoms held. Those are the states that were stable in r²SCAN or might become so, and the hybrid hasn't tested any other charge. The valence-band top is the perfect cell's highest level, moved by r²SCAN's step from its k-point to the true top, and the gap of 2.8 eV is HSE06's by our DFT code. These values leave out spin–orbit coupling, which hardly changes the ground state's gap.", "An electron that might trap itself beside it wasn't sought. This Zn has no valence electron left to give once the defect's charge is 0, so at +2 the further holes are on the host's atoms. Only the nearest neighbours are listed, so longer bonds may be left out.", "The remaining notes are on the crystal's structure and ground state.", "The gap in r²SCAN is typically 20 to 30% too narrow, by our tests."], "caution": "Some of these results are doubtful; see the notes after them.", "structure": {"cell": {"a": 5.691, "c": 11.155}, "sites": [["Mg", "4d", 0, 0.5, 0.25], ["Hg", "2a", 0, 0, 0], ["Zn", "2b", 0, 0, 0.5], ["S", "8i", 0.2326, 0.2326, 0.374]], "relaxed_in": "r²SCAN", "starting_structure": "a calculated one from the Alexandria database"}, "values": {"host_band_gap_eV": 2.79, "stable_charges": [2, 0], "transition_levels": [{"charges": "+2/0", "above_valence_band_eV": 0.2, "below_conduction_band_eV": 2.58}]}, "ground_state": {"method": "r²SCAN", "program": "our DFT code", "energy_above_hull_meV_per_atom": 29, "magnetic_order": "none"}, "notes_on_the_results": {"notes": ["As the Fermi level rises through the gap, the defect's charge goes from +2 to 0. (+2/0) lies 0.20 eV above the valence-band top and 2.58 eV below the conduction-band bottom. It takes more than one electron at once (negative U), and there the charge +1 lies 0.46 eV higher. No negative state was found to be stable in the gap.", "Counting from the valence-band top, the study from r²SCAN's energies, in the same gap, has (+2/0) at 0.12 eV.", "At a charge of 0, it has 4 S at 2.35 Å, where Mg had 4 S at 2.45 Å. At a charge of +2, it has 4 S at 2.24 to 2.45 Å, where Mg had 4 S at 2.45 Å, and lies 0.5 Å off the site, and one S atom has moved 1.1 Å off its site, and two S have formed a bond of 2.13 Å.", "That near the valence-band top, and at so high a charge, (+2/0) may not lie in the gap at all, given the error of the correction for the cell's size.", "HSE06 often makes so wide a gap too narrow, by a few tenths of an eV or, in the widest, by over 2 eV, so levels may lie further from one edge or both than is given, and one just inside the true gap may be missed."], "on_the_method": {"known_error": "This sort of defect wasn't checked systematically, but donors' levels deeper than 0.1 eV were 0.3 eV from measured ones on average, and anion vacancies' 0.5 eV."}}, "run_times": {"this_property": ["Our DFT code, r²SCAN single point (8 atoms, 75 k-points): 4 s on 4 vCPUs (AMD EPYC).", "Our DFT code, HSE06 single point (8 atoms, 75 k-points): 25 s on 16 vCPUs (AMD EPYC).", "Our DFT code, r²SCAN single point with band energies (8 atoms, 5×5×5 k-mesh, bands at 4 k-points): 6 s on 4 vCPUs (AMD EPYC).", "Our DFT code, r²SCAN DFPT Γ-point phonons, permittivity and Born charges with their ground state (8 atoms, 75 k-points, further k-points of its own for the field's response): 23 s on 16 vCPUs (AMD EPYC).", "pydefect, finite-size charge corrections, 17 runs: 2 to 4 s each on 4 vCPUs, summing to 40 s.", "Its runs, timed or not, include those on the perfect crystal, and the semilocal search for the defect's structures."]}}